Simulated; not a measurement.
{"formula": "Mg2In3Ga", "space_group": "Pmm2", "property": "Bader charges", "method": {"name": "r²SCAN, with Bader's analysis of the density", "program": "our DFT code", "known_error": "In our tests on over 100 crystals, our DFT code's and VASP's mean charges of an element differed by 0.01 e in the median, and by about 0.3 e at most, in perchlorates, where our DFT code's match a calculation with all the electrons."}, "notes": ["Sites are numbered by element in the order of the structure's list, and are given only where an element's atoms differ by 0.05 e or more.", "A Bader charge is not an oxidation state: in a salt it's usually smaller, and in an alloy it also counts how the atoms share the space.", "Our own script averages the atoms' charges, and gives any maximum of the density on a bond between two like atoms of a non-metal or metalloid to those atoms.", "Electrons between the atoms, as in an electride, count as an atom's unless the density has a maximum there."], "structure": {"cell": {"a": 3.108, "b": 4.304, "c": 10.314}, "sites": [["Mg", "1a", 0, 0, 0], ["Mg", "1b", 0, 0.5, 0.4607], ["In", "1c", 0.5, 0, 0.2971], ["In", "1c", 0.5, 0, 0.623], ["In", "1d", 0.5, 0.5, 0.8289], ["Ga", "1d", 0.5, 0.5, 0.1175]], "relaxed_in": "r²SCAN", "starting_structure": "a calculated one from the Alexandria database"}, "values": {"mean_charges_e": {"Mg": 1.44, "In": -0.63, "Ga": -1.0}, "charges_of_unlike_sites_e": {"Mg1": 1.49, "Mg2": 1.4, "In1": -0.66, "In2": -0.71, "In3": -0.52}, "mean_basin_volumes_Å3": {"Mg": 8.1, "In": 31.4, "Ga": 27.5}}, "ground_state": {"method": "r²SCAN", "program": "our DFT code", "energy_above_hull_meV_per_atom": 73, "magnetic_order": "none"}, "run_times": {"this_property": ["Our DFT code, r²SCAN single point with Bader charges (6 atoms, 648 k-points): 43 s on 4 vCPUs (Intel Xeon)."]}}